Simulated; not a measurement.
{"formula": "BaMg2Ir2", "space_group": "I4/mmm", "property": "relaxed structure and formation energy", "method": {"name": "r²SCAN", "program": "our DFT code", "known_error": "On alloys and other crystals with few anions or none in our tests, it missed measured formation enthalpies by 0.05 eV per atom and volumes by 1.5% on average. Its competing phases and elements may have used any of our builds. Put on one zero, their energies agreed within 0.13 meV per atom in nine of ten, but about one magnetic run in fifty ended in another state."}, "notes": ["A learned potential took the relaxation's first steps, and DFT finished it. No distortion of lower symmetry was looked for, except any that an order of spins or orbitals brings, so the crystal may be unstable against one.", "The values with spin–orbit coupling rest on a further run, with no atom moved. All the others leave it out. In our tests on six compounds, our DFT code and VASP differed by 0.01 eV per atom on average in the coupling's effect on the formation energy.", "The hull is built from a list of measured and predicted phases of these elements, in the same method. Most of those were relaxed by a learned potential and then loosely by DFT, which in a few left the potential's cell as it was.", "In our tests the cohesive energies of 22 transition metals missed by 0.4 eV per atom on average, and a compound carries its elements' errors in proportion.", "The states at the Fermi level are averaged over about 0.1 eV.", "The formation energy is relative to bcc Ba, hcp Mg and fcc Ir.", "Our list of phases has no other structure of this formula, so none was compared."], "values": {"formation_energy_eV_per_atom": -0.278, "energy_above_hull_meV_per_atom": 72, "cohesive_energy_eV_per_atom": 4.22, "band_gap_eV": 0.0, "states_at_fermi_level_per_eV_per_atom": 0.16, "unenhanced_sommerfeld_coefficient_mJ_per_K2_per_mol_of_atoms": 0.38, "density_g_per_cm3": 8.56, "volume_Å3_per_atom": 22.14, "magnetic_order": "none", "formation_energy_with_spin_orbit_eV_per_atom": -0.255, "band_gap_with_spin_orbit_eV": 0.0, "states_at_fermi_level_with_spin_orbit_per_eV_per_atom": 0.2, "dimensions_of_bonding": 3, "is_polar": false, "nearest_neighbours_Å": {"Ir–Ir": 2.45, "Mg–Ir": 2.72, "Ba–Ir": 3.39}, "neighbours": {"Ba": "8 Ir at 3.39 Å and 8 Mg at 3.55 Å", "Mg": "4 Ir at 2.72 Å, 4 Mg at 3.17 Å and 4 Ba at 3.55 Å [distorted cuboctahedron]", "Ir": "1 Ir at 2.45 Å, 4 Mg at 2.72 Å and 4 Ba at 3.39 Å"}, "lowest_mixture_of_other_formulas": [{"formula": "Ba8Ir7", "space_group": "P-6m2", "share_of_atoms": 0.375, "formation_energy_eV_per_atom": -0.312, "structure_is_from": "our own calculations"}, {"formula": "Mg3Ir", "space_group": "P6_3cm", "share_of_atoms": 0.35, "formation_energy_eV_per_atom": -0.35, "structure_is_from": "the Materials Project"}, {"formula": "MgIr", "space_group": "Cmce", "share_of_atoms": 0.275, "formation_energy_eV_per_atom": -0.401, "structure_is_from": "the Materials Project"}], "energy_above_that_mixture_meV_per_atom": 72}, "structure": {"cell": {"a": 4.478, "c": 11.041}, "sites": [["Ba", "2a", 0, 0, 0], ["Mg", "4d", 0, 0.5, 0.25], ["Ir", "4e", 0, 0, 0.3893]], "relaxed_in": "r²SCAN", "before_relaxation": {"source": "a calculated one from the Open Quantum Materials Database", "space_group": "I4/mmm", "cell": {"a": 4.492, "c": 11.118}, "sites": [["Ba", "2a", 0, 0, 0], ["Mg", "4d", 0, 0.5, 0.25], ["Ir", "4e", 0, 0, 0.3886]]}}, "notes_on_the_results": {"notes": ["No lower state came from starting with parallel spins.", "It has no gap, as the valence and conduction bands overlap, by at least 0.23 eV.", "With spin–orbit coupling it has no gap, as the valence and conduction bands overlap by at least 0.10 eV. Without it there is none, as they overlap by at least 0.23 eV. The two overlaps come from different k-points, so a change in them needn't all be the coupling's."]}, "run_times": {"relaxation_and_ground_state": ["The learned potential PET-MAD, first guess at the structure, which DFT may not use (5 atoms): 12 s on 4 vCPUs (Intel Xeon).", "Our DFT code, r²SCAN single point, 5 runs (5 atoms): from 6 s (288 k-points, light settings) to 11 s (864 k-points) on 4 vCPUs, summing to 43 s.", "Our DFT code, r²SCAN relaxation, 2 runs (5 atoms, 4 steps): 9 s (400 k-points) and 10 s (200 k-points) on 4 vCPUs.", "Our DFT code, r²SCAN single point with band energies, 3 runs (5 atoms, 400 k-points): from 7 s (bands at 44 k-points) to 16 s (bands at 184 k-points) on 4 vCPUs (AMD EPYC), summing to 30 s.", "Our DFT code, r²SCAN single point with band energies (5 atoms, 400 k-points, bands at 559 k-points): 10 s on 16 vCPUs (AMD EPYC).", "Our DFT code, r²SCAN single point with density of states (5 atoms, 243 k-points, 1,944-point k-mesh for the density of states): 11 s on 4 vCPUs (AMD EPYC).", "Our DFT code, r²SCAN+SOC single point with density of states (5 atoms, 243 k-points, 1,944-point k-mesh for the density of states): 15 s on 16 vCPUs (AMD EPYC).", "Our DFT code, r²SCAN+SOC single point with band energies (5 atoms, 243 k-points, bands at 11 k-points): 8 s on 4 vCPUs (AMD EPYC).", "Together these used 15 vCPU-minutes."]}}